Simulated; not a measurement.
{"property": "segregation of a dopant, solute or vacancy to a planar fault", "host": "Ru", "host_structure": "fcc", "fault": "intrinsic stacking fault on (1 1 1)", "guest": "Cr on a site of Ru", "series": ["Guests on sites of Ru at the intrinsic stacking fault on (1 1 1) in fcc Ru"], "definition": "A segregation energy is that of the cell with the guest at a site, less that with it at the reference, 12.0 Å from the fault's middle. A negative one means that the fault binds the guest.", "method": "r²SCAN in our DFT code, with plane waves and PAW, in a fixed periodic cell of 132 sites, in which the faults lie 24 Å apart and the guest 9.3 Å from its images. The learned potential PET-MAD, which knows no charge, relaxed 15 starts, with the guest or its neighbours pushed off each site. r²SCAN relaxed every atom, from each ideal site, keeping each start's symmetry. The plane waves faded out smoothly about a cutoff of 480 eV, with Gaussian smearing of 0.2 eV, and energies are taken to zero width. It was relaxed on 4×4×1 k-points, and its energy is on 7×7×2. Our DFT code's search for lower electronic states ran on each final structure, on the coarser mesh, and included magnetic ones. PBEsol and RPBE repeated the main sites as single points on r²SCAN's structures, at 390 and 390 eV. The structures were scaled by 0.996 for PBEsol and 1.012 for RPBE, which brings the pure host to that functional's own volume. There is no spin–orbit coupling, and no vibration or temperature. Neighbours are listed out to 3.27 Å, or to 1.22 times the nearest one's distance if that is more.", "known_errors": "No segregation energy has been checked directly. The changes that they imply in an intrinsic fault's energy missed their check against four measured alloys of Cu and Ag, with 5 to 10% of solute: all fell, as measured, but the median error was 75% (8 mJ/m²), and the three of Cu fell too far. Wider or longer cells, or denser k-meshes, moved the energies of ten substitutional solutes in nonmagnetic elemental metals by 0.005 eV (5%) on average, and at most by 0.02. Larger cells weren't tried in compounds. A search with three times the starts and no symmetry changed one of 13 cases drawn at random, none of them an interstitial, by over 0.01 eV. That was Ni in TiN, by 0.06, which can leave its site in several directions. A metal's expansion is an estimate, corrected by the finer mesh's stress and a guessed stiffness, and can differ by 0.05 Å from its relaxed structure's.", "doubts": ["Some of these results are doubtful; see the notes after them."], "segregation_energy_on_the_site_nearest_the_fault's_middle_eV": {"r2SCAN": 0.019, "PBEsol": -0.192, "RPBE": -0.127}, "agreement": "The methods disagree on the sign. They span 0.211, or 187% of their mean size.", "lowest_site_near_the_fault": {"height_ang": -5.42, "segregation_energy_eV": {"r2SCAN": -0.037, "PBEsol": 0.004, "RPBE": -0.014}}, "sites": [{"height_ang": -1.05, "segregation_energy_eV": {"r2SCAN": 0.019, "PBEsol": -0.192, "RPBE": -0.127}, "r2SCAN": {"without_the_guest": {"stacking": "hexagonal", "neighbours_ang": "3 Ru at 2.613, 3 Ru at 2.658, 6 Ru at 2.677", "bader_charge_e": 0.01}, "neighbours_ang": "3 Ru at 2.591, 3 Ru at 2.658, 6 Ru at 2.664", "move_off_the_site_ang": 0.01, "bader_charge_e": 0.85, "moment_muB": 1.69, "segregation_on_the_coarser_mesh_eV": -0.001}}, {"height_ang": -3.22, "segregation_energy_eV": {"r2SCAN": 0.011, "PBEsol": -0.037, "RPBE": -0.008}, "r2SCAN": {"without_the_guest": {"stacking": "cubic", "neighbours_ang": "3 Ru at 2.658, 6 Ru at 2.677, 3 Ru at 2.695", "bader_charge_e": -0.01}, "neighbours_ang": "3 Ru at 2.661, 9 Ru at 2.678", "move_off_the_site_ang": 0.01, "bader_charge_e": 0.86, "moment_muB": 2.18, "segregation_on_the_coarser_mesh_eV": 0.014}}, {"height_ang": -5.42, "segregation_energy_eV": {"r2SCAN": -0.037, "PBEsol": 0.004, "RPBE": -0.014}, "r2SCAN": {"without_the_guest": {"stacking": "cubic", "neighbours_ang": "3 Ru at 2.666, 6 Ru at 2.677, 3 Ru at 2.695", "bader_charge_e": 0.0}, "neighbours_ang": "3 Ru at 2.671, 6 Ru at 2.679, 3 Ru at 2.698", "move_off_the_site_ang": 0.0, "bader_charge_e": 0.87, "moment_muB": 2.31, "segregation_on_the_coarser_mesh_eV": -0.047}}, {"height_ang": -9.79, "segregation_energy_eV": {"r2SCAN": 0.0}, "r2SCAN": {"without_the_guest": {"stacking": "cubic", "neighbours_ang": "9 Ru at 2.677, 3 Ru at 2.682", "bader_charge_e": 0.0}, "neighbours_ang": "12 Ru at 2.679", "move_off_the_site_ang": 0.0, "bader_charge_e": 0.87, "moment_muB": 2.27, "segregation_on_the_coarser_mesh_eV": -0.007}}, {"height_ang": -11.97, "role": "the reference", "stands_at_eV": 0.0, "r2SCAN": {"without_the_guest": {"stacking": "cubic", "neighbours_ang": "12 Ru at 2.677", "bader_charge_e": 0.0}, "neighbours_ang": "12 Ru at 2.678", "move_off_the_site_ang": 0.0, "bader_charge_e": 0.87, "moment_muB": 2.24}}], "change_in_the_fault's_energy_for_each_percent_of_those_sites_mJ_per_m2": {"about": "It's an estimate for dilute guests spread at random, with no segregation. One part sums the energies on the 6 atomic planes of Ru nearest the fault, and is uncertain by about 0.8, from the reference alone. The other is from the fault's own stress, as each per cent changes the lattice by −0.012%, taken as alike along all axes.", "r2SCAN": 0.4, "its_parts": {"from_the_sites": -0.4, "from_the_lattice": 0.8}}, "relaxation_volume_at_the_reference_from_the_cell's_pressure_r2SCAN_ang3": -0.5, "clean_fault_r2SCAN": {"energy_mJ_per_m2": -611, "expansion_along_the_normal_ang": -0.1, "volume_for_each_site_ang3": 13.51}, "perfect_crystal_r2SCAN": {"space_group": "Fm-3m (225)", "unstrained_cell_to_which_the_indices_refer": {"a_ang": 3.786, "b_ang": 3.786, "c_ang": 3.786, "alpha": 90.0, "beta": 90.0, "gamma": 90.0}, "bulk_modulus_at_fixed_shape_and_sites_GPa": 332}, "structures_r2SCAN": {"about": "The atoms are those nearest the guest, in Å from it, with z along the fault's normal.", "cell_ang": [[8.031, -4.636, 0.0], [0.0, 9.273, 0.0], [0.0, 0.0, 23.945]], "at_a_height_of_-1.05_ang": ["Cr 0.000 0.000 0.000", "Ru 1.329 0.768 2.088", "Ru 0.000 -1.535 2.088", "Ru -1.329 0.768 2.088", "Ru 1.334 0.770 -2.166", "Ru 0.000 -1.540 -2.166", "Ru -1.334 0.770 -2.166", "Ru 1.328 2.310 -0.011", "Ru 2.664 -0.005 -0.011", "Ru -1.336 -2.305 -0.011", "Ru 1.336 -2.305 -0.011", "Ru -2.664 -0.005 -0.011", "Ru -1.328 2.310 -0.011", "Ru -2.675 -1.544 2.095", "Ru 2.675 -1.544 2.095", "Ru 0.000 3.089 2.095", "Ru -2.673 -1.543 -2.172", "Ru 2.673 -1.543 -2.172", "Ru 0.000 3.086 -2.172", "Ru 0.000 0.000 4.242", "Ru 2.676 3.089 2.095", "Ru 4.013 0.773 2.095", "Ru -1.337 -3.862 2.095", "Ru 1.337 -3.862 2.095", "Ru -4.013 0.773 2.095", "Ru -2.676 3.089 2.095", "Ru 2.677 3.089 -2.168", "Ru 4.014 0.774 -2.168", "Ru -1.337 -3.863 -2.168", "Ru 1.337 -3.863 -2.168"], "at_the_reference": ["Cr 0.000 0.000 0.000", "Ru 1.338 2.318 0.000", "Ru 2.677 0.000 0.000", "Ru -1.338 -2.318 0.000", "Ru 1.338 -2.318 0.000", "Ru -2.677 0.000 0.000", "Ru -1.338 2.318 0.000", "Ru 1.340 0.774 -2.185", "Ru -1.340 -0.774 2.185", "Ru 1.340 -0.774 2.185", "Ru 0.000 -1.547 -2.185", "Ru 0.000 1.547 2.185", "Ru -1.340 0.774 -2.185", "Ru 2.669 1.541 2.179", "Ru -2.669 -1.541 -2.179", "Ru 0.000 -3.082 2.179", "Ru 2.669 -1.541 -2.179", "Ru -2.669 1.541 2.179", "Ru 0.000 3.082 -2.179", "Ru -4.013 -0.775 2.185", "Ru 2.677 3.088 -2.185", "Ru -2.677 -3.088 2.185", "Ru 4.013 0.775 -2.185", "Ru -1.336 -3.862 -2.185", "Ru 2.677 -3.088 2.185", "Ru 1.336 -3.862 -2.185", "Ru 4.013 -0.775 2.185", "Ru -4.013 0.775 -2.185", "Ru -1.336 3.862 2.185", "Ru -2.677 3.088 -2.185"]}, "notes_on_the_results": {"doubts": ["r²SCAN in VASP gave no result, as its run crashed, or ran out of time or memory.", "In PBEsol the largest moments at the main sites are 0.1, 0, 0 and 0.65 μB, unlike r²SCAN's, so its energies are of another magnetic state.", "In RPBE the largest moments at the main sites are 1.43, 0, 1.25 and 1.56 μB, unlike r²SCAN's, so its energies are of another magnetic state."]}, "run_times": ["r²SCAN relaxation of the perfect crystal, in our DFT code (1 atoms): 14 s on 8 vCPUs (AMD EPYC).", "r²SCAN relaxation of a fault, with single points of it and of the perfect crystal, in our DFT code (11 atoms): 246 s on 16 vCPUs (AMD EPYC).", "a search of a guest's sites and forms on the learned potential PET-MAD (132 atoms): 75 s on 16 vCPUs (AMD EPYC).", "r²SCAN runs of the wide cell without a guest, in our DFT code, 2 runs (132 atoms): 139 to 422 s each on 16 vCPUs (AMD EPYC, Intel Xeon).", "r²SCAN relaxation and single point of a guest at one site, in our DFT code, 5 runs (132 atoms): 747 to 3,367 s each on 16 vCPUs (AMD EPYC, Intel Xeon).", "PBEsol search for the perfect crystal's volume, in our DFT code (1 atoms): 8 s on 8 vCPUs (AMD EPYC).", "PBEsol single points on r²SCAN's structures, in our DFT code, 4 runs (132 atoms): 924 to 2,053 s each on 16 vCPUs (AMD EPYC, AMD EPYC 9755, Intel Xeon).", "RPBE search for the perfect crystal's volume, in our DFT code (1 atoms): 7 s on 8 vCPUs (AMD EPYC).", "RPBE single points on r²SCAN's structures, in our DFT code, 4 runs (132 atoms): 462 to 2,008 s each on 16 vCPUs (AMD EPYC, AMD EPYC 9755, Intel Xeon)."]}